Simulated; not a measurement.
{"formula": "Sc(NH3)Br3", "space_group": "P-1", "property": "refractive index and optical absorption", "method": {"name": "r²SCAN+rVV10 by independent particles, moved to HSE06's gap, without excitons, local fields, phonons or spin–orbit coupling", "program": "dft", "known_error": "In our tests on 54 crystals with direct gaps over 1.2 eV, it missed the refractive index measured below the gap by 3% on average, while Abbe numbers were about a quarter too high, and absorption near the edge was often only half the measured."}, "notes": ["Local fields would lower the index and the absorption most for light polarised perpendicular to its chains.", "The onsets rest on HSE06's gap, which is too narrow in such halides, and leave out excitons, which lower a real edge and so take back part of that error. In our tests on five, that gap lay from 1.5 eV under the measured edge of absorption to 0.3 above it.", "Coordinates of k are in the reciprocal axes of the conventional cell.", "The remaining notes are on the crystal's structure and ground state.", "The gap in r²SCAN+rVV10 is typically 20 to 30% too narrow, by our tests."], "caution": "Some of these results are doubtful; see the notes after them.", "structure": {"cell": {"a": 7.326, "b": 9.465, "c": 9.513, "alpha": 73.16, "beta": 77.44, "gamma": 79.06}, "sites": [["Sc", "2i", 0.0772, 0.1958, 0.4417], ["Sc", "2i", 0.4002, 0.3083, 0.0535], ["N", "2i", 0.2627, 0.2912, 0.5396], ["N", "2i", 0.3142, 0.794, 0.0412], ["H", "2i", 0.2057, 0.7702, 0.0044], ["H", "2i", 0.2331, 0.2671, 0.6535], ["H", "2i", 0.2498, 0.405, 0.5028], ["H", "2i", 0.2863, 0.7586, 0.1551], ["H", "2i", 0.3012, 0.9078, 0.0158], ["H", "2i", 0.4026, 0.254, 0.5135], ["Br", "2i", 0.0853, 0.4276, 0.2049], ["Br", "2i", 0.0973, 0.9586, 0.6728], ["Br", "2i", 0.2295, 0.6797, 0.4334], ["Br", "2i", 0.2245, 0.1845, 0.928], ["Br", "2i", 0.4051, 0.0799, 0.2937], ["Br", "2i", 0.4108, 0.5487, 0.8262]], "relaxed_in": "r²SCAN+rVV10", "starting_structure": "a measured one from the Crystallography Open Database"}, "values": {"refractive_index_at_long_wavelengths": 1.86, "electronic_permittivity": 3.46, "refractive_index_at_589_nm": 1.91, "refractive_index_at_589_nm_by_polarisation": {"at 13° from a": 1.88, "at 39° from c": 1.9, "at 50° from b": 1.95}, "birefringence_at_long_wavelengths": 0.062, "birefringence_at_589_nm": 0.071, "abbe_number": 23, "onset_of_direct_absorption_at_1_per_μm_eV": 4.47, "onset_above_band_gap_eV": 0.17, "onset_of_direct_absorption_at_10_per_μm_eV": 4.64, "direct_absorption_at_589_nm_per_μm": 0, "efficiency_of_an_ideal_solar_cell_0.5_μm_thick_by_direct_absorption_percent": 0.0}, "ground_state": {"method": "r²SCAN+rVV10", "program": "dft", "energy_above_hull_meV_per_atom": 0, "magnetic_order": "none"}, "notes_on_the_results": {"notes": ["Every transition is moved up by 0.95 eV, which makes the least direct gap 4.32 eV, as in HSE06. That is also its band gap, to within 0.02 eV.", "The transition across r²SCAN+rVV10's least direct gap, at a point near k = (0, 0.08, 0.08), is forbidden or nearly so: its Kane energy 2|p|²/m is under 0.01 eV. The first transition at that point whose mean Kane energy is 1 eV or more lies 0.72 eV higher.", "The polarisations' onsets lie close together: their spread, from where one reaches 1 per μm to where all do, is 0.07 eV.", "Up to 11 eV, the mean ε₂, smoothed, has peaks of 4.1 at 5.1 eV and 3.8 at 7.1 eV.", "Spin–orbit coupling, which is left out, narrows the band gap by 0.09 eV, and may move the onsets by as much."]}, "run_times": {"this_property": ["HSE06 single point with band energies (32 atoms, 8 k-points, bands at 6 k-points): 44 s on 16 vCPUs (Intel Xeon).", "r²SCAN+rVV10 single point with independent-particle optics, 2 runs (32 atoms, 36 k-points): 27 s (1 k-point for the optics, 77 empty bands) and 6.0 min (139 empty bands) on 16 vCPUs (AMD EPYC).", "Together these used 1.9 vCPU-hours."]}}